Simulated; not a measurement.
{"material": "amorphous Ge₀.₉Be₀.₁O₁.₉ on 4H-SiC", "family": "amorphous insulators on GaN and silicon carbide", "design": {"channel": "4H-SiC", "host": "Ge", "guest": "Be", "share": 0.1, "nitrogen": 0}, "what": "band alignment of amorphous Ge₀.₉Be₀.₁O₁.₉ on 4H-SiC(0001)", "method": "The line-up is the mean of 10 stacks in r²SCAN, and the insulator's edges are the median of 6 vibrating cells in dielectric-dependent PBE0. All were quenched with the learned potential PET-MAD. The channel's edges are HSE06's, with spin–orbit coupling. The code is our DFT code, but for the channel's lattice and spin–orbit shift and the permittivity, which are VASP's. The interfaces are abrupt, with no interlayer. A stack has a gap if r²SCAN gives it over 0.3 eV at its one k-point. The others are averaged in, and the barriers are unsound if they are the majority. The optical permittivity is from r²SCAN in VASP.", "check_against_measurements": {"summary": "Barriers for holes were compared with 18 photoemission values from three groups, mostly of simple oxides on GaN. A change of insulator within one group's values was 0.63 eV off, against 1.03 eV for predicting no change, but among the metal oxides alone it was hardly better than predicting no change. Barriers for electrons failed the same check (1.6 eV off, no better than no change), and oxynitrides, the interface's own dipole and the other properties are unchecked.", "properties": {"barrier for holes": {"bar": "missed, with an error in a change of 0.63 eV, where 0.5 was allowed and predicting no change gives 1.03", "least_change_taken_as_resolved": "0.65 eV"}}, "failed": {"barrier for electrons": "an error in a change of 1.63 eV, against a bar of 0.50 and 1.60 for predicting no change"}}, "known_limit": "Against 12 measured cases on GaN and SiC, ten of this method's conduction edges were within about 0.8 eV, as often high as low. MgO's was about 3 eV too low, and that of an oxide of Al and Ti 1.5 eV too high. So a change in the barrier for electrons between insulators was no better than predicting none.", "caveats": ["By our own rule, a cell is partly crystallised if its cations' strongest Bragg peak is over half a perfect crystal's. Glassy ones have 0.15 to 0.4 of it, and some lie between.", "The hybrid's gaps of these glasses can miss those of real films by about 2 eV either way. Silica's is 9.9 eV against a measured 8.9 (Afanas'ev and Stesmans, 2000), and MgO's barriers on GaN are 2.3 eV for holes and 0.1 for electrons, against a measured 1.2 and 2.8 (Supardan and colleagues, 2019)."], "percent_of_stacks_with_a_gap": 90.0, "channel_gap_ev": 3.137, "values": {"electron_barrier_ev": 0.093, "hole_barrier_ev": 3.519, "insulator_gap_ev": 6.75, "density_g_cm3": 3.449, "optical_permittivity": 2.503}, "standard_errors_of_sampling": {"electron_barrier_ev": 0.17, "hole_barrier_ev": 0.184, "insulator_gap_ev": 0.134, "density_g_cm3": 0.041, "optical_permittivity": 0.031}, "partly_crystallised_but_counted_with_the_rest": {"stacks": "0 of 10", "cells_of_the_glass": "0 of 6"}, "definitions": "The barrier for holes is the channel's valence edge less the insulator's, and that for electrons is the insulator's conduction edge less the channel's. By our own rule, the glass's valence edge passes over one filled level for every 20 anions, which in oxides usually puts it 0.2 to 0.7 eV under the highest, and with nitrogen can put it further. Its conduction edge passes over up to as many empty levels that are spread over fewer than ten atoms.", "run_times": ["r²SCAN and HSE06 on the channel's crystal in our DFT code (8 atoms): 8 s on 16 vCPUs (Intel Xeon).", "melt, quench and vibrations of the glass with PET-MAD, 6 runs (116 atoms): 1,809 to 2,325 s each on 4 vCPUs (AMD EPYC).", "r²SCAN relaxation of the glass in our DFT code, 6 runs (116 atoms): 219 to 314 s each on 16 vCPUs (Intel Xeon).", "levels of the glass in our DFT code, once with HSE06 and twice with dielectric-dependent PBE0, 6 runs (116 atoms): 659 to 885 s each on 16 vCPUs (Intel Xeon).", "melt and quench of the insulator on the channel with PET-MAD, 10 runs (290 atoms): 840 to 2,121 s each on 16 vCPUs (AMD EPYC, Intel Xeon).", "r²SCAN relaxation of the stack in our DFT code, 10 runs (386 atoms): 261 to 732 s each on 16 vCPUs (Intel Xeon)."]}